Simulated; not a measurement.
{"formula": "HfTi2N", "space_group": "Cmmm", "property": "electron–phonon coupling and superconductivity", "method": {"name": "Harmonic phonons and their coupling to the electrons by linear response in PBEsol, with spin–orbit coupling, and then the isotropic Eliashberg equations, with an assumed μ* of 0.13, the conventional value (arXiv:cond-mat/9604124), which we take at the phonons' root mean square energy", "program": "dft", "known_error": "In our tests on 11 heavy superconductors it gave 0.4 to 3.4 times the measured transition temperatures, and typically 0.8 times."}, "notes": ["The mesh of phonons stands for a supercell 12 Å wide. The electrons' smearing of 0.4 eV, with which the phonons were calculated, can hide a weak charge-density wave. For the sums over the Fermi surface, the phonons and their coupling were interpolated onto a much denser mesh.", "With an eighth of the points on the mesh for the Fermi surface, λ comes out within 1%. The full mesh's density of states is within 3% of the converged one. The phonons' own mesh wasn't refined. At q = (0.5, 0.5, 0) and q = (0.5, 0.5, 0.5) in the reciprocal axes of the cell that is given, where a distortion would double the primitive cell, the phonons are merely interpolated, so an instability there could be missed.", "A transition temperature of zero means that none was found down to 0.1 K.", "It's in PBEsol since we don't run r²SCAN's linear response with spin–orbit coupling."], "caution": "Some of these results are doubtful; see the notes after them.", "values": {"electron_phonon_coupling_lambda": 0.2, "lambda_by_the_element_that_moves": {"Hf": 0.07, "Ti": 0.1, "N": 0.03}, "three_lowest_branches_share_of_lambda_percent": 36, "most_strongly_coupled_share_of_the_zone_that_gives_half_of_lambda_percent": 40, "superconducting_temperature_K": 0.0, "superconducting_temperature_at_other_mu_star_K": {"0.10": 0, "0.16": 0}, "superconducting_temperature_anisotropic_K": 0.0, "sommerfeld_coefficient_with_phonon_enhancement_mJ_per_K2_per_mol_of_formula_units": 4.2, "states_of_both_spins_at_fermi_level_per_eV_per_atom": 0.37, "plasma_energy_eV": 3.5, "root_mean_square_fermi_speed_1e6_m_per_s": 0.43, "coupling_weighted_logarithmic_mean_phonon_energy_meV": 27, "coupling_weighted_root_mean_square_phonon_energy_meV": 37, "lambda_times_mean_square_phonon_energy_meV2": 280, "phonon_energy_below_which_half_of_lambda_lies_meV": 29, "highest_phonon_energy_meV": 83}, "structure": {"cell": {"a": 4.6, "b": 8.459, "c": 3.047}, "sites": [["Hf", "2a", 0, 0, 0], ["Ti", "4j", 0, 0.3385, 0.5], ["N", "2b", 0.5, 0, 0]], "relaxed_in": "r²SCAN", "starting_structure": "a calculated one, made by putting other elements into a structure from the Materials Project or the Crystallography Open Database and relaxing it with the learned potential PET-OMat"}, "ground_state": {"method": "r²SCAN", "program": "dft", "energy_above_hull_meV_per_atom": 0, "magnetic_order": "none"}, "notes_on_the_results": {"notes": ["The values aren't for the structure given, but for the one to which it relaxes again in PBEsol without spin–orbit coupling, where its volume is 2.4% smaller."]}, "run_times": {"this_property": ["PBEsol single point (4 atoms, 150 k-points): 2 s on 4 vCPUs (Intel Xeon 6975P-C).", "PBEsol relaxation, 2 runs (4 atoms, 6 steps): 7 s (648 k-points) and 23 s (3,672 k-points) on 4 vCPUs (AMD EPYC 9R45).", "PBEsol+SOC DFPT electron–phonon coupling with its ground state, Boltzmann resistivity and Eliashberg equations (4 atoms, 864 k-points, 32-point q-mesh, 16,384-point fine k- and q-mesh): 70 min on 60 vCPUs (Intel Xeon).", "Together these used 70 vCPU-hours."]}}